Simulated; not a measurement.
{"series": "Knocking Si, kicked with any ligands of its own, off α-cristobalite SiO₂(101) with 4.9 F per nm², along the normal, after a modification (added HF)", "what_changes": "the coverage, and with it the site", "about": "These values are gathered from the members' own records, and the series may have further members that aren't given here. A pair of members is compared in the methods that have both. The methods disagree on it if two put it in opposite orders, each by more than any stated margin, and it's otherwise too close to tell if one is within that margin. Signs are counted likewise. A percentage is null where the mean size is within the margin. Agreement between methods doesn't show that they're right.", "quantities": [{"quantity": "the least kick that takes it off, in eV", "methods_and_checks": ["Molecular dynamics in r²SCAN in VASP, on few k-points, with each threshold found to within 3%. Where surfaces are compared, each has one site, chosen for its few bonds to the host, and beside a foreign atom if any is. It needn't be the easiest site. A group's atoms all get the same velocity, and the threshold for a recoil of just one of them could be quite different. A sample was searched again in other functionals. Three thresholds in r²SCAN were checked against electron-beam damage. A threshold's largest part is the energy to free an atom, which was checked by 24 elements' cohesive energies, without zero-point or spin–orbit terms. In r²SCAN those are a mean of 0.36 eV (6%) off, and the differences between elements 0.51 eV (25%), of which 94% have the right sign. The three thresholds meet the marks that were set beforehand, and those differences miss theirs, of 20%. Neither check has a surface of this sort, so it's unchecked."], "members": [{"member": "none: SiF from atom 80, with 3 bonds to O", "r²SCAN": 23.6}, {"member": "1 in the cell, or 0.6 per nm²: SiF(OH) from atom 90, with 2 bonds to O", "note": "SiFO(OH) leaves.", "r²SCAN": 16.5}, {"member": "6 in the cell, or 3.7 per nm²: SiF₂(OH) from atom 97, with 1 bond to O", "r²SCAN": 13.1}]}, {"quantity": "the frozen removal energy, in eV", "methods_and_checks": ["In VASP, on few k-points. The energy to take the kicked atoms far away with every atom frozen, theirs and the slab's, as single points on the r²SCAN structure. The slab and the free atoms are each neutral, and each the lowest that a few starting spins led to. The other methods start from r²SCAN's electronic states, and only rVV10 has long-range dispersion. Nothing relaxes, so it's more than a desorption energy. It can't be measured."], "members": [{"member": "none: SiF from atom 80, with 3 bonds to O", "r²SCAN": 16.16, "r²SCAN+rVV10": 16.32, "PBEsol": 16.26, "RPBE": 14.74, "HSE06": 16.02}, {"member": "1 in the cell, or 0.6 per nm²: SiF(OH) from atom 90, with 2 bonds to O", "r²SCAN": 10.75, "r²SCAN+rVV10": 10.96, "PBEsol": 10.65, "RPBE": 9.5, "HSE06": 10.5}, {"member": "6 in the cell, or 3.7 per nm²: SiF₂(OH) from atom 97, with 1 bond to O", "r²SCAN": 6.7, "r²SCAN+rVV10": 6.95, "PBEsol": 6.78, "RPBE": 5.75, "HSE06": 6.5}], "agreement": {"margin": 0.1, "all methods": {"on_each_member's_sign": {"agree": 3, "disagree": 0}, "on_each_pair's_order": {"agree": 3, "disagree": 0}}, "r²SCAN+rVV10 against r²SCAN": {"on_each_member's_sign": {"agree": 3, "disagree": 0}, "on_each_pair's_order": {"agree": 3, "disagree": 0}, "mean_difference": 0.207, "mean_absolute_difference_as_percent_of_the_mean_size": 1.8, "mean_absolute_difference_in_changes_between_members_as_percent_of_their_mean_size": 1.0}, "PBEsol against r²SCAN": {"on_each_member's_sign": {"agree": 3, "disagree": 0}, "on_each_pair's_order": {"agree": 3, "disagree": 0}, "mean_difference": 0.0267, "mean_absolute_difference_as_percent_of_the_mean_size": 0.8, "mean_absolute_difference_in_changes_between_members_as_percent_of_their_mean_size": 2.1}, "RPBE against r²SCAN": {"on_each_member's_sign": {"agree": 3, "disagree": 0}, "on_each_pair's_order": {"agree": 3, "disagree": 0}, "mean_difference": -1.21, "mean_absolute_difference_as_percent_of_the_mean_size": 10.8, "mean_absolute_difference_in_changes_between_members_as_percent_of_their_mean_size": 5.0}, "HSE06 against r²SCAN": {"on_each_member's_sign": {"agree": 3, "disagree": 0}, "on_each_pair's_order": {"agree": 3, "disagree": 0}, "mean_difference": -0.197, "mean_absolute_difference_as_percent_of_the_mean_size": 1.8, "mean_absolute_difference_in_changes_between_members_as_percent_of_their_mean_size": 1.2}}}]}